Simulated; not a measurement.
{"formula": "RbGeVBr6", "space_group": "P312", "property": "magnetic ground state among collinear orders", "method": {"name": "r²SCAN+U+rVV10 (U = 1 eV on V)", "program": "dft", "known_error": "On oxides and halides with a U in our tests, it told rightly whether a magnet has a net moment or is an antiferromagnet in 158 of 184, missed measured ordered moments by 0.3 μB on average, and gave an order to 10 of 11 that really have none. Its competing phases and elements may have used any of our builds. Put on one zero, their energies agreed within 0.13 meV per atom in nine of ten, but about one magnetic run in fifty ended in another state."}, "notes": ["The moments are spins alone, and a site's is that within a sphere whose radius is about 0.4 of its atom's shortest bond.", "In our tests on five chlorides and bromides, the gap in r²SCAN with a U was up to 1.5 eV too narrow."], "caution": "Some of these results are doubtful; see the notes after them.", "values": {"magnetic_order": "ferromagnetic", "kind_of_order_is_decided_in_this_method": false, "net_moment_μB_per_formula_unit": 2.0, "magnetisation_T": 0.076, "site_moments_μB": {"V": 1.89}, "list_of_orders": [{"order": "spins opposed in none of the V–V pairs at 6.91 Å and all at 7.43 Å", "energy_meV_per_magnetic_atom": -0.1}, {"order": "spins opposed in none of the V–V pairs at 6.91 Å and half at 7.43 Å", "energy_meV_per_magnetic_atom": 0.0}, {"order": "parallel spins", "energy_meV_per_magnetic_atom": 0}, {"order": "spins opposed in 2/3 of the V–V pairs at 6.91 Å and all at 7.43 Å", "energy_meV_per_magnetic_atom": 4.3}]}, "structure": {"cell": {"a": 6.908, "c": 7.431}, "sites": [["Rb", "1a", 0, 0, 0], ["Ge", "1d", "1/3", "2/3", 0.5], ["V", "1f", "2/3", "1/3", 0.5], ["Br", "6l", 0.3757, 0.0233, 0.2993]], "relaxed_in": "r²SCAN+U+rVV10 (U = 1 eV on V)", "starting_structure": "a calculated one from the Alexandria database"}, "ground_state": {"method": "r²SCAN+U+rVV10", "program": "dft", "energy_above_hull_meV_per_atom": 75}, "notes_on_the_results": {"notes": ["By their coarse meshes of k-points, the list's energies can be several meV off.", "The magnetic order is undecided, since the lowest states are too close to rank with confidence. One of them has opposed spins and no net moment, and the values are for another.", "No state is clearly lower than this one, of those found from seven collinear starts. The list's distances and energies, per V, are from rougher runs with fewer k-points, on the structure relaxed from parallel spins. With the full k-points, and relaxed only where that promised a gain, the best other state lies 0.1 meV per V lower. That is so slight that parallel spins are shown by convention. The list leaves out further states, from +4.4 up.", "The electrons with a U may settle in several states, and this is the lowest that a search found in this cell."]}}